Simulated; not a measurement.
{"material": "amorphous SiO₂/largely crystalline HfO₂ with an oxide layer of Lu, at 3.6×10¹⁴ cations/cm²", "family": "thinner and thicker dipole layers between amorphous silica and largely crystalline hafnia", "design": {"dopant": "Lu", "codopant": null, "share": 50, "cations": 4}, "added_cations_1e14_per_cm2": {"Lu": 3.63}, "method": "Learned potentials made this structure. NEP89 quenched the two films, and PET-MAD relaxed them, and then, with every mass set to 25 u, melted the middle of the stack at 5000 K, held it at 3200 K for 4.5 ps, cooled it to 1400 K in 9 ps and then to 100 K, and relaxed it. r²SCAN at 500 eV (PAW, Γ point, dipole correction) then relaxed it for up to 12 steps, towards 0.12 eV/Å. Atoms tagged 0 stayed where the potentials put them, and those tagged 2 moved as one body. The undoped stacks' and crystalline oxides' values were calculated beforehand in the DFT code, with the same PAW files. A threshold shift is the vacuum step of a blank, which is the same stack with a layer of HfO₂, less this stack's. The blank's layer has as many cations as this one. What HSE06 adds to the blank is taken from a blank with eight. No cell was tested for whether bonds still join the silica to the hafnia.", "check_against_measurements": "At this dose the method failed its check. With La, Al and Y, mean shifts from the blank were 0.165 V off, where predicting no shift gives 0.166, though the three came out in the measured order. From the stack with no layer, which wasn't the check's zero, they were 0.05 V off. The measured values were interpolated or scaled from other doses, and the other elements and quantities are unchecked at this one. No measured shift was compared for Lu.", "limits": "There is no silicon channel, gate metal or fixed charge, and the layer was put at the interface by hand. The potentials have no explicit long-range electrostatics. PET-MAD's energies favour large dipoles more than r²SCAN's do, so it probably exaggerates differences between layers. The slab's free faces can set its gap. The melt's height is fixed by an assumed volume for each oxide, which the added thickness mostly repeats.", "note": "This is one small glass. Its step scatters from glass to glass by 0.6 to 1.2 V, depending on the layer, so only the mean of many is a prediction. A state's shares are as the DFT code divides it among the atoms, and another division would give other shares.", "zero_of_the_shifts": "The blank only adds HfO₂ to HfO₂, which should shift nothing, yet its vacuum step lies 0.21 ± 0.05 V from that of the stack with no layer, for an unknown cause. So the zero of these shifts is unsure by about that much, and those from the blank were mostly more negative than the measured ones. This layer's mean shift is negative from the blank and positive from the stack with no layer, so the calculation doesn't show which way it moves a threshold.", "threshold_shift_of_all_cells_V": {"mean": -0.047, "standard_error": 0.087, "cells": 128, "mean_from_the_stack_with_no_layer": 0.166}, "r2SCAN": {"vacuum_step_hafnia_less_silica_eV": -1.351, "slab_gap_eV": 3.986, "highest_filled_state_shares": {"O": 0.89, "Si": 0.02, "Hf": 0.0, "Lu": 0.09}, "lowest_empty_state_shares": {"O": 0.48, "Si": 0.0, "Hf": 0.52, "Lu": 0.0}, "threshold_shift_V": -0.248, "largest_force_left_eV_per_angstrom": 0.098, "dopants": {"Lu": {"effective_coordination_number": 4.31, "oxygen_bond_angstrom": 2.127, "share_of_its_oxygens_on_Si": 0.88, "share_of_its_oxygens_on_Hf": 0.19}}, "Si_O_Si_bridges": 38, "oxygens_on_one_Si": 20, "O_O_bonds": 0}, "structure_from_the_learned_potentials": {"cell_angstrom": [10.5, 10.5, 28.0], "elements": "O O Si O O Si O Si Si O O O Si O O O O O O O O O O Si O O O O O Si Si O Si Si O O O O Si O O O O Si Si O Si Si Si O O Si Si O Si O O O Si O O O Si O Si O O Si O O O Si O O Hf O O O Hf O Hf O O O O O O Hf O O Hf O O O O O Hf O Hf O Hf O Hf O Hf Hf O Hf Hf Hf O Hf O O Hf O O Hf O Hf O Hf O O O O O O O O Hf Hf O Hf O O O O Hf O Hf O O O O Lu O O O Lu Lu O Lu O", "tags": "1011100100000111101111000110011001011110001000101000001011010010000110101212212112111221121111211222112222122221212121221122122111121112222112121111111111", "positions_angstrom": [[2.096, 8.379, 12.928], [4.267, 9.809, 8.838], [2.434, 2.712, 10.627], [9.623, 1.967, 13.17], [1.222, 2.35, 11.625], [1.011, 0.326, 6.791], [6.202, 9.382, 6.918], [0.494, 1.252, 12.626], [4.406, 6.244, 7.259], [1.91, 1.123, 5.689], [3.037, 5.492, 7.65], [6.726, 3.792, 5.23], [10.164, 8.204, 6.678], [1.055, 6.819, 10.164], [5.68, 2.961, 16.881], [9.576, 6.075, 14.884], [8.242, 3.468, 11.603], [7.624, 4.59, 7.648], [2.373, 9.265, 10.555], [7.657, 10.445, 16.88], [3.667, 3.366, 11.509], [2.922, 1.303, 9.974], [8.337, 10.475, 7.908], [10.288, 6.881, 9.219], [7.386, 8.302, 8.956], [2.055, 3.798, 9.449], [7.505, 9.04, 11.577], [5.408, 3.419, 7.512], [9.9, 5.67, 8.213], [3.367, 8.593, 11.796], [7.01, 9.567, 15.657], [10.489, 1.35, 7.496], [3.357, 1.663, 6.216], [0.276, 5.274, 14.194], [8.288, 2.269, 6.576], [10.363, 5.889, 17.286], [1.633, 6.091, 13.944], [0.702, 8.134, 15.278], [7.612, 7.86, 10.52], [9.252, 4.658, 5.726], [2.946, 2.609, 7.497], [0.332, 9.541, 6.065], [6.677, 0.162, 14.527], [2.288, 4.052, 7.825], [7.985, 3.82, 6.258], [8.599, 2.178, 9.212], [7.557, 2.592, 10.432], [4.647, 9.438, 7.297], [2.824, 10.324, 9.366], [0.233, 6.815, 6.043], [1.908, 10.267, 8.015], [6.268, 4.406, 8.501], [8.918, 1.454, 7.814], [4.84, 5.424, 5.894], [4.337, 3.36, 13.08], [10.433, 8.205, 8.292], [3.875, 7.169, 11.372], [6.426, 3.784, 9.947], [7.622, 9.087, 7.571], [9.225, 7.391, 10.426], [4.16, 0.255, 6.444], [5.475, 5.844, 8.468], [9.011, 3.461, 13.017], [4.175, 7.852, 7.05], [10.364, 5.351, 6.681], [8.543, 8.26, 6.518], [1.026, 4.237, 6.824], [1.969, 7.631, 14.442], [6.811, 6.548, 10.894], [4.233, 2.712, 5.3], [6.734, 1.356, 10.904], [5.255, 3.833, 5.915], [10.191, 4.58, 12.857], [6.704, 0.74, 22.71], [6.902, 2.577, 18.567], [6.707, 4.239, 22.72], [1.453, 0.738, 22.71], [7.991, 4.392, 18.41], [2.749, 9.48, 22.341], [8.089, 8.501, 15.188], [6.985, 6.232, 18.43], [9.474, 2.487, 20.951], [5.659, 0.782, 19.053], [2.919, 2.767, 17.004], [8.079, 7.966, 18.262], [9.146, 7.739, 22.762], [6.752, 5.986, 20.758], [4.234, 4.326, 17.622], [5.514, 4.145, 19.149], [6.749, 9.489, 20.753], [1.346, 5.783, 18.635], [0.565, 0.772, 19.098], [10.225, 9.492, 17.278], [5.538, 7.878, 19.037], [6.753, 2.496, 20.756], [0.554, 7.624, 19.15], [9.0, 4.52, 16.486], [1.501, 5.984, 20.758], [2.751, 2.483, 22.344], [6.705, 7.74, 22.712], [6.737, 9.584, 18.633], [8.247, 0.947, 19.062], [8.001, 9.486, 22.337], [4.221, 9.482, 20.951], [0.087, 0.737, 21.237], [8.002, 2.485, 22.341], [5.364, 5.999, 17.194], [8.001, 5.986, 22.343], [2.75, 5.981, 22.346], [0.086, 7.736, 21.237], [3.894, 7.733, 22.768], [1.779, 2.53, 15.303], [3.899, 4.232, 22.77], [0.519, 2.009, 16.934], [5.335, 7.734, 21.24], [8.305, 2.481, 16.794], [4.224, 5.984, 20.958], [9.426, 0.856, 17.518], [1.453, 7.733, 22.713], [0.09, 4.237, 21.241], [0.452, 4.036, 15.28], [1.244, 9.372, 18.62], [9.146, 0.734, 22.762], [9.472, 9.488, 20.945], [2.868, 6.1, 17.392], [3.894, 0.728, 22.764], [1.504, 2.493, 20.757], [3.15, 3.386, 14.189], [0.27, 4.04, 19.04], [2.972, 9.046, 17.877], [4.17, 7.71, 16.998], [5.34, 4.236, 21.244], [5.192, 4.71, 13.061], [1.581, 2.615, 18.635], [5.313, 2.11, 13.421], [4.226, 2.486, 20.957], [1.499, 9.484, 20.754], [9.149, 4.234, 22.764], [5.335, 0.734, 21.238], [7.866, 6.104, 16.581], [9.458, 7.619, 16.338], [1.456, 4.236, 22.719], [0.129, 10.414, 11.862], [9.474, 5.986, 20.954], [2.794, 4.212, 19.054], [6.639, 2.3, 15.098], [1.376, 1.106, 14.0], [8.148, 3.683, 14.401], [5.77, 8.985, 16.579], [6.246, 0.012, 12.366], [0.445, 8.433, 11.463], [4.382, 9.699, 12.24], [5.095, 5.56, 11.204], [3.388, 7.777, 15.181]]}, "structure_after_r2SCAN": {"cell_angstrom": [10.5, 10.5, 28.0], "elements": "O O Si O O Si O Si Si O O O Si O O O O O O O O O O Si O O O O O Si Si O Si Si O O O O Si O O O O Si Si O Si Si Si O O Si Si O Si O O O Si O O O Si O Si O O Si O O O Si O O Hf O O O Hf O Hf O O O O O O Hf O O Hf O O O O O Hf O Hf O Hf O Hf O Hf Hf O Hf Hf Hf O Hf O O Hf O O Hf O Hf O Hf O O O O O O O O Hf Hf O Hf O O O O Hf O Hf O O O O Lu O O O Lu Lu O Lu O", "tags": "1011100100000111101111000110011001011110001000101000001011010010000110101212212112111221121111211222112222122221212121221122122111121112222112121111111111", "positions_angstrom": [[2.164, 8.349, 12.868], [4.267, 9.809, 8.838], [2.497, 2.699, 10.59], [9.708, 1.908, 13.11], [1.293, 2.323, 11.594], [1.011, 0.326, 6.791], [6.202, 9.382, 6.918], [0.557, 1.182, 12.522], [4.406, 6.244, 7.259], [1.91, 1.123, 5.689], [3.037, 5.492, 7.65], [6.726, 3.792, 5.23], [10.164, 8.204, 6.678], [1.062, 6.817, 10.159], [5.929, 2.712, 16.65], [9.863, 6.003, 14.624], [8.176, 3.315, 11.593], [7.624, 4.59, 7.648], [2.351, 9.266, 10.517], [7.936, 10.246, 16.644], [3.771, 3.325, 11.432], [2.962, 1.301, 9.929], [8.337, 10.475, 7.908], [10.288, 6.881, 9.219], [7.386, 8.302, 8.956], [2.08, 3.805, 9.451], [7.474, 8.947, 11.573], [5.408, 3.419, 7.512], [9.9, 5.67, 8.213], [3.378, 8.662, 11.726], [7.342, 9.36, 15.395], [10.489, 1.35, 7.496], [3.357, 1.663, 6.216], [0.492, 5.152, 13.897], [8.288, 2.269, 6.576], [10.669, 5.648, 17.033], [1.87, 5.935, 13.62], [1.118, 7.851, 15.287], [7.612, 7.798, 10.491], [9.252, 4.658, 5.726], [2.946, 2.609, 7.497], [0.332, 9.541, 6.065], [6.906, -0.016, 14.324], [2.288, 4.052, 7.825], [7.985, 3.82, 6.258], [8.599, 2.178, 9.212], [7.492, 2.529, 10.366], [4.647, 9.438, 7.297], [2.822, 10.321, 9.348], [0.233, 6.815, 6.043], [1.908, 10.267, 8.015], [6.268, 4.406, 8.501], [8.918, 1.454, 7.814], [4.84, 5.424, 5.894], [4.529, 3.3, 12.957], [10.433, 8.205, 8.292], [4.0, 7.286, 11.299], [6.41, 3.765, 9.935], [7.622, 9.087, 7.571], [9.223, 7.356, 10.414], [4.16, 0.255, 6.444], [5.475, 5.844, 8.468], [9.113, 3.404, 12.882], [4.175, 7.852, 7.05], [10.364, 5.351, 6.681], [8.543, 8.26, 6.518], [1.026, 4.237, 6.824], [2.252, 7.414, 14.259], [6.857, 6.446, 10.8], [4.233, 2.712, 5.3], [6.636, 1.258, 10.66], [5.255, 3.833, 5.915], [10.285, 4.498, 12.591], [7.054, 0.535, 22.435], [7.192, 2.351, 18.308], [7.057, 4.035, 22.445], [1.802, 0.533, 22.435], [8.294, 4.172, 18.139], [3.098, 9.275, 22.066], [8.502, 8.382, 14.931], [7.276, 6.006, 18.174], [9.824, 2.283, 20.676], [5.978, 0.564, 18.784], [3.178, 2.512, 16.771], [8.403, 7.762, 18.04], [9.495, 7.535, 22.487], [7.102, 5.781, 20.483], [4.521, 4.101, 17.349], [5.832, 3.947, 18.873], [7.099, 9.285, 20.478], [1.668, 5.592, 18.351], [0.915, 0.569, 18.808], [10.53, 9.325, 17.043], [5.859, 7.65, 18.77], [7.103, 2.291, 20.481], [0.889, 7.431, 18.857], [9.274, 4.32, 16.244], [1.85, 5.779, 20.483], [3.101, 2.279, 22.069], [7.054, 7.536, 22.436], [7.044, 9.343, 18.363], [8.579, 0.753, 18.826], [8.35, 9.281, 22.061], [4.57, 9.277, 20.676], [0.436, 0.533, 20.961], [8.351, 2.281, 22.065], [5.673, 5.759, 16.924], [8.351, 5.782, 22.068], [3.099, 5.777, 22.07], [0.436, 7.532, 20.962], [4.244, 7.529, 22.493], [1.97, 2.369, 15.106], [4.249, 4.027, 22.495], [0.69, 1.995, 16.734], [5.685, 7.529, 20.965], [8.545, 2.254, 16.538], [4.573, 5.779, 20.682], [9.719, 0.667, 17.279], [1.802, 7.529, 22.438], [0.439, 4.032, 20.966], [0.677, 3.891, 14.95], [1.597, 9.167, 18.329], [9.495, 0.529, 22.486], [9.822, 9.283, 20.67], [3.178, 5.864, 17.073], [4.243, 0.524, 22.488], [1.853, 2.289, 20.482], [3.365, 3.242, 14.076], [0.598, 3.878, 18.823], [3.314, 8.792, 17.58], [4.489, 7.456, 16.671], [5.69, 4.031, 20.969], [5.3, 4.692, 12.97], [1.877, 2.43, 18.391], [5.559, 2.072, 13.242], [4.575, 2.282, 20.682], [1.849, 9.28, 20.479], [9.498, 4.03, 22.489], [5.684, 0.529, 20.963], [8.176, 5.933, 16.355], [9.77, 7.429, 16.17], [1.806, 4.032, 22.444], [0.124, 10.387, 11.724], [9.823, 5.782, 20.679], [3.114, 4.023, 18.786], [6.931, 2.099, 14.917], [1.476, 0.939, 13.856], [8.323, 3.672, 14.294], [6.12, 8.694, 16.281], [6.23, -0.001, 12.232], [0.42, 8.374, 11.502], [4.302, 9.835, 12.199], [5.079, 5.573, 11.13], [3.744, 7.51, 14.843]]}, "run_times": ["melt and quench of 2 cells with the learned potential PET-MAD, 64 runs (154 atoms): 1,735 to 4,875 s each on 4 vCPUs (AMD EPYC, Intel Xeon).", "r²SCAN relaxation, 128 runs (154 atoms): 93 to 988 s each on 16 vCPUs (AMD EPYC, Intel Xeon).", "HSE06 single point, 4 runs (154 atoms): 385 to 633 s each on 16 vCPUs (AMD EPYC, Intel Xeon)."]}